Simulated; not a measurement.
{"fragment": "Cl", "formula": "Cl", "covered_by": "CH3*, 6 in the cell, or 3.8 a nm²", "face": "PtSi(011)", "about": "Part of a network of reactions for the thermal atomic layer deposition of PtSi on itself. The slab was cut from the crystal at rev-vdW-DF2's lattice (a = 5.657, b = 3.626, c = 5.967 Å), and is 8.2 Å thick, with its lowest 50% of atoms held and Si outermost. In rev-vdW-DF2 it had the lowest surface energy of 37 endings of 9 low-index faces that aren't polar, each in its smallest cell, at chemical potentials midway between those of the film's equilibria with its two neighbouring solids. In rev-vdW-DF2's tests of this slab with Cl, CO and an adatom, a finer k-mesh than the energies' moved an energy of adsorption by up to 0.02 eV (1.4%), and more held layers by 0.11 eV (9.7%), where the percentages are of those energies' mean size.", "method": "Plane-wave PAW DFT in our DFT code. rev-vdW-DF2 made the structures and vibrations, from starts that learned potentials proposed, and r²SCAN+rVV10, optB88-vdW and RPBE are single points on those structures. optB88-vdW is close kin to rev-vdW-DF2, so their agreement shows little. RPBE has no dispersion, so it binds large fragments too weakly, to the slab and to each other. A star marks what is adsorbed. Energies are electronic, with no zero-point energy unless they say so. PET-MAD ran with D3 dispersion. The slab is Pt48Si48, with its lowest 48 atoms held, in a cell of 1.58 nm² by 25 Å, with a dipole correction. Its k-mesh is 2×2 shifted for structures and 2×2 shifted for energies, which are extrapolated from a Gaussian smearing of 0.2 eV. Each energy had a search for lower electronic states. rev-vdW-DF2's also tested for a magnet, and the other methods have spin only where it found one. In a bond or a structure the slab's atoms are marked (s) and the layer's (l), and z is from the slab's highest atom under the layer alone. Atoms count as bonded within 1.22 times the sum of their covalent radii plus 0.1 Å, and hollows of different stacking aren't told apart. Wavenumbers are with the slab held still, so by the reduced mass the stretch of a bond to one of its atoms is too low, by up to about half where that atom is much the lighter. The layer is held still too, so the stretch of a heavy atom's bond to one of its light atoms can be several times too low. The layer's copies are spectators, and whatever the equation names is added to them. Every structure has that same count, which stay whole on the slab but are arranged anew, and its energy is taken against the layer alone, as its own search arranged it, which needn't be the lowest way. What is added can squeeze the spectators into the rest of a small cell, which can cost more than on a wide face at this coverage. Only a metal atom that is added, bare or in a complex, may bond to spectators, and not if one of its ligands is their like. Any other bond to one counts as another species, and so as another step. Whether such a layer would form, or last at a process's temperature, isn't tested here.", "the_layer_alone_in_rev-vdW-DF2": {"copies_by_their_bonds": {"C to 1 Si": 6}}, "known_errors": ["Against 9 binding energies of H, O and small molecules on Ru, Rh and Ir, derived from measurements, the mean absolute error was 0.33 eV (29% of the mean size) in rev-vdW-DF2, 0.49 (43%) in r²SCAN+rVV10, 0.33 (29%) in optB88-vdW and 0.29 (25%) in RPBE. In rev-vdW-DF2, all of them were too strong. RPBE's error is mostly that of NH₃ and two alkanes, which it binds too weakly or not at all. In rev-vdW-DF2, 7 differences between them of over 0.2 eV (0.61 on average) were 25% off, and 100% had the right sign. So rev-vdW-DF2 missed our pass mark (0.2 eV and 25%, with differences under 50% off and 85% right in sign). Trends between faces are barely tested. No measured case had a halogen, a precursor or a large ligand, or was on Mo or a compound.", "That check is of clean faces. Among spectators only two values were checked, water's binding among O on Ru and CO's barrier to burning among O on Rh (with 0.44 of a layer, against the measured 0.5), and the mean absolute error was 0.18 eV (20% of the mean size) in rev-vdW-DF2, 0.33 (37%) in r²SCAN+rVV10, 0.18 (21%) in optB88-vdW and 0.27 (30%) in RPBE. These are too few for a pass.", "A lower arrangement may exist. A fragment that is no step's reactant has seldom had such a start.", "Of 161 random states and tops on covered faces, a search twice as long from another seed found one lower by over 0.1 eV for 29 (18%), by 1.12 eV at most, and only a higher one for 25. It found one for 1 of the 2 that had none.", "In 14 random cases with no spin in the narrower cells, VASP's r²SCAN+rVV10 gave the saddles' heights over their two ends within 0.008 eV of this program's on average (1.0% of their mean size), and 0.04 eV at worst."], "search": "The learned potential PET-MAD relaxed 60 starts, and then 32 changes to the lowest. Another learned potential relaxed the lowest again. DFT relaxed 4 of the proposed structures.", "reaction": "Cl(g) → Cl*", "its_energy_eV": {"covered": {"rev-vdW-DF2": -3.91, "r²SCAN+rVV10": -4.09, "optB88-vdW": -3.89, "RPBE": -3.53, "range": "0.56 eV, 15% of their mean size (0.20 eV without RPBE)", "signs": "agree"}, "clean": {"rev-vdW-DF2": -3.82, "r²SCAN+rVV10": -4.0, "optB88-vdW": -3.79, "RPBE": -3.49}}, "rise_from_the_clean_face_eV": {"rev-vdW-DF2": -0.1, "r²SCAN+rVV10": -0.09, "optB88-vdW": -0.1, "RPBE": -0.05, "range": "0.05 eV, of values near zero (0.01 eV without RPBE)", "signs": "agree"}, "in_rev-vdW-DF2": {"bonded": "Cl to 1 Si", "bonded_on_the_clean_face": "Cl to 1 Si", "bonds_to_the_slab_Å": {"Cl1–Si(s)": [2.1]}, "bader_charge_e": -0.74, "work_function_eV": {"the_layer_alone": 4.23, "with_it": 4.35}, "to_the_nearest_spectators_Å": ["Cl1–H(l) 2.87", "Cl1–H(l) 2.88", "Cl1–H(l) 4.45"], "structure_Å": "Cl1 0.00 0.00 2.00; Si(s) 0.38 -0.20 -0.06; H(l) 2.39 1.55 2.28; H(l) -0.28 -2.85 2.30; H(l) -0.72 4.39 1.93"}, "run_times": ["a search for a fragment's layers with the learned potential PET-MAD (176 atoms): 6,573 s on 16 vCPUs (AMD EPYC).", "anneals by molecular dynamics, and relaxations with a learned potential, and not DFT (120 atoms): 118 s on one shared H100.", "relaxations with a learned potential, and not DFT, 2 runs (120 to 121 atoms): 1 s each on one shared H100.", "rev-vdW-DF2 relaxation of a slab in our DFT code, 8 runs (120 to 121 atoms): 154 to 461 s each on 16 vCPUs (AMD EPYC, Intel Xeon).", "rev-vdW-DF2 single point on a slab in our DFT code, with a search for lower electronic states, 3 runs (120 to 121 atoms): 105 to 690 s each on 16 vCPUs (AMD EPYC, Intel Xeon).", "a search for a fragment's poses with the learned potential PET-MAD (97 atoms): 57 s on 16 vCPUs (AMD EPYC).", "a search for a fragment's poses among spectators with the learned potential PET-MAD (121 atoms): 336 s on 16 vCPUs (Intel Xeon).", "r²SCAN+rVV10 single point on a slab in our DFT code, with a search for lower electronic states, 2 runs (120 to 121 atoms): 239 to 331 s each on 16 vCPUs (AMD EPYC, Intel Xeon).", "optB88-vdW single point on a slab in our DFT code, with a search for lower electronic states, 2 runs (120 to 121 atoms): 59 to 70 s each on 16 vCPUs (AMD EPYC).", "RPBE single point on a slab in our DFT code, with a search for lower electronic states, 2 runs (120 to 121 atoms): 45 to 50 s each on 16 vCPUs (AMD EPYC).", "rev-vdW-DF2 force constants of an adsorbate by finite differences in our DFT code (121 atoms): 176 s on 16 vCPUs (AMD EPYC)."]}